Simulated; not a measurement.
{"formula": "Hf2MnIr", "space_group": "P4/mmm", "property": "orbital make-up of the electronic states", "method": {"name": "r²SCAN, with Löwdin's projections of the states", "program": "our DFT code", "known_error": "In our tests on 61 crystals, our DFT code and VASP agreed within 0.05 eV on a centre and 1 point on a share nine times in ten, but another choice of orbitals often changes a share by 10 to 60% of itself, and typically moves a centre by 0.1 eV, or by 0.3 for an early metal's d and 0.7 for a metal's p."}, "notes": ["Our DFT code projects the states on free atoms' orbitals, made orthogonal by Löwdin's method, and our own script averages over energy, so counts and shares are approximate.", "A shell's centre is the mean energy of the middle 80% of its filled states, over all its element's atoms, and its marks are the means around their 10% and 90% points. Its count includes its share of the bonds, so a formally empty shell has one too.", "Energies are from the Fermi level, and states are counted down to −12 eV, or −17 for Hf 5d. A shell may have gaps between its marks, so its centre is a mean and needn't be a level. Weight in a distant band can pull a mark far out, and the centre too.", "Densities of states are of both spins, and are converged to about 5%, except beside narrow peaks and in dips. Those at the Fermi level are averaged over about 0.1 eV, so beside a steep edge they take in its tail.", "The rest of the states lies in shells that aren't named, such as most elements' outer s, or in no orbital, as between the atoms. Most metals' empty p shells aren't projected on, so their neighbours' counts and shares take in part of that weight.", "These states are calculated without spin–orbit coupling, which would split Hf 5d and Ir 5d."], "caution": "The crystal's structure or ground state is in some doubt; see the notes after the results.", "structure": {"cell": {"a": 3.198, "c": 6.406}, "sites": [["Hf", "2g", 0, 0, 0.2373], ["Mn", "1c", 0.5, 0.5, 0], ["Ir", "1d", 0.5, 0.5, 0.5]], "relaxed_in": "r²SCAN", "starting_structure": "a calculated one from the Open Quantum Materials Database"}, "values": {"filled_shells": {"Hf 5d": {"electrons_per_atom": 3.1, "centre_eV": -2.76, "lower_mark_eV": -5.1, "upper_mark_eV": -1.0}, "Mn 3d": {"electrons_per_atom": 6.0, "centre_eV": -1.32, "lower_mark_eV": -2.7, "upper_mark_eV": -0.6}, "Ir 5d": {"electrons_per_atom": 8.0, "centre_eV": -3.63, "lower_mark_eV": -5.1, "upper_mark_eV": -1.8}}, "states_at_the_fermi_level_per_eV_per_atom": 0.23, "mean_states_per_eV_per_atom_in_ranges_from_the_fermi_level": {"−1.5 to 0 eV": 1.1, "−0.3 to 0 eV": 0.16, "0 to 0.3 eV": 0.28, "0 to 1.5 eV": 0.67}, "shares_at_the_fermi_level_percent": {"Ir 5d": 42, "Hf 5d": 29, "Mn 3d": 12, "the rest": 18}, "states_at_the_fermi_level_per_eV_per_atom_of_its_element": {"Hf 5d": 0.13, "Mn 3d": 0.11, "Ir 5d": 0.38}}, "ground_state": {"method": "r²SCAN", "program": "our DFT code", "energy_above_hull_meV_per_atom": 45, "magnetic_order": "none"}, "notes_on_the_results": {"notes": ["Within 1.5 eV of the Fermi level the density of states, per eV and atom and averaged over about 0.1 eV, is highest (1.85) at −1.20 eV. It stays above half of that from −1.98 to −0.48 eV, which reaches beyond those 1.5 eV. Within 1.5 eV of the Fermi level it is lowest (0.15) at −0.10 eV.", "The remaining notes are on the crystal's structure and ground state.", "Another structure of this formula, one from the Materials Project in space group Fm-3m, lies 17 meV per atom below the crystal."]}, "run_times": {"this_property": ["Our DFT code, r²SCAN single point with density of states (4 atoms, 726 k-points, 4,410-point k-mesh for the density of states): 37 s on 4 vCPUs (Intel Xeon)."]}}